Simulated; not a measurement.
{"formula": "RbPaS3", "space_group": "Pm-3m", "property": "point defect", "of": {"defect": "W on Pa's site"}, "method": {"name": "r²SCAN+rVV10 supercell at one k-point, searched from several starting structures in PBEsol, corrected for its size, and set against HSE06's band edges", "program": "VASP 6.6.1, with our DFT code for the band edges and the permittivity, and pydefect 0.10.1 for the correction"}, "notes": ["Charges from +1 to −3 were calculated, in a supercell of 50 atoms whose images lie 11.7 Å apart. There, at one mean-value k-point, away from Γ, VASP relaxed 20 defect structures with PBEsol, and then, with r²SCAN+rVV10, the best at each charge that the defect held. A relaxation stops, often at its first step in the second functional, once it is predicted to gain under 4 meV more in the first or 8 meV in the second, and that gain is counted. One that runs out of steps may have up to 50 meV left. The size correction (after Kumagai and Oba) uses a static permittivity of 26.", "Where W has a partly filled d or f shell, its levels are less sure, since r²SCAN misplaces such a shell. Much of the conduction-band bottom lies on Pa, whose 5f levels r²SCAN+rVV10 misplaces, so the defect's levels are less sure than usual.", "The remaining notes are on the crystal's structure and ground state.", "Few compounds of Pa have been made, so a missing competing phase is likelier than usual.", "The gap in r²SCAN+rVV10 is typically 20 to 30% too narrow, by our tests.", "With spin–orbit coupling a gap in r²SCAN+rVV10 is usually too narrow, so it needn't be nearer the real one than the gap without."], "values": {"host_band_gap_eV": 2.12, "stable_charges": [1, 0, -1, -2], "transition_levels": [{"charges": "+1/0", "above_valence_band_eV": 0.77, "below_conduction_band_eV": 1.35}, {"charges": "0/-1", "above_valence_band_eV": 0.9, "below_conduction_band_eV": 1.23}, {"charges": "-1/-2", "above_valence_band_eV": 1.12, "below_conduction_band_eV": 1.0}], "formation_energy_with_fermi_level_at_valence_band_top_eV": {"+1": 1.96, "0": 2.73, "-1": 3.63, "-2": 4.75}, "formation_energy_with_fermi_level_in_mid_gap_eV": 2.56, "growth_for_these_energies": {"favours_the_defect": "most", "chemical_potentials_from_elements_at_0_K_eV": {"W": -1.38, "Pa": -4.94}, "in_equilibrium_with": ["solid WS₂ from the Materials Project", "solid Rb₂WS₄ from the Materials Project"]}, "unpaired_electrons": {"+1": 0, "0": 1, "-1": 2, "-2": 3}, "capture_of_a_carrier": {"charge_before": -2, "captures": "hole", "zero_phonon_line_eV": 1.12, "relaxation_energy_eV": 0.23, "mean_phonon_energy_meV": 43, "huang_rhys_factor": 5.4, "classical_barrier_to_nonradiative_capture_eV": 0.86, "emission_peak_if_radiative_eV": 0.89, "emission_width_at_300_K_eV": 0.28}}, "structure": {"cell": {"a": 5.238}, "sites": [["Rb", "1a", 0, 0, 0], ["Pa", "1b", 0.5, 0.5, 0.5], ["S", "3c", 0, 0.5, 0.5]], "relaxed_in": "r²SCAN+rVV10", "starting_structure": "a calculated one from the Open Quantum Materials Database"}, "ground_state": {"method": "r²SCAN+rVV10", "program": "our DFT code", "energy_above_hull_meV_per_atom": 0, "magnetic_order": "none"}, "notes_on_the_results": {"notes": ["Aligned by the mean electrostatic potential, HSE06's valence-band top lies 0.27 eV below r²SCAN+rVV10's, and its conduction-band bottom 0.33 eV above r²SCAN+rVV10's, whose gap is 1.52 eV with the supercell's settings. These values leave out spin–orbit coupling, which narrows the ground state's gap by 0.28 eV. Unless it is said below, a deep level stays put while those edges move, so its depth changes by that edge's shift.", "At a charge of +1, it has 6 S at 2.27 to 2.66 Å, where Pa had 6 S at 2.62 Å. At a charge of 0, with one unpaired electron and 74% of the atoms' spin on one W, it has 6 S at 2.32 to 2.54 Å, where Pa had 6 S at 2.62 Å. At a charge of −1, with two unpaired electrons and 74% of the atoms' spin on one W, it has 6 S at 2.44 to 2.51 Å, where Pa had 6 S at 2.62 Å. At a charge of −2, with three unpaired electrons and 70% of the atoms' spin on one W, it has 6 S at 2.50 Å, where Pa had 6 S at 2.62 Å.", "At a charge of −2 the defect can capture a hole from the valence-band top, which frees 1.12 eV. The atoms then move, by 1.2 amu^½ Å in mass-weighted distance, and give 0.23 eV to phonons, so the emission peaks at 0.89 eV. Of that relaxation, 0.13 eV is the correction for the cell's size, mostly for the ions' polarisation beyond it. The motion and its forces are only those within the cell. By the forces that set off that motion, the phonons' mean energy is 43 meV, and so the Huang–Rhys factor is 5.4. That makes the band 0.23 eV wide at half its height in the cold, and 0.28 eV at 300 K. The two states' parabolas cross 0.86 eV up, which is the classical barrier to capture without light. Any error in HSE06's gap passes into these energies. Stiff modes rule the phonons' mean energy, so the Huang–Rhys factor is a lower bound. In our tests in GaN, this method's emission peaks were 0.15 to 0.9 eV too low.", "These further numbers aren't settled. A state at a charge of −3 isn't counted, since some of the charge is in a band. If it is counted, then by r²SCAN+rVV10's own states, at +1, 0, −1, −2 and −3, (−2/−3) lies 0.18 eV below the conduction-band bottom. A carrier in a wide orbital is counted from its band edge there, and moves with it from r²SCAN to HSE06. The energy of so spread an electron depends on the cell. At its one k-point, the perfect crystal's lowest empty level lies 0.04 eV above the conduction-band bottom.", "The charges 0 and −1 are stable by 0.11 eV at most, which is within this method's error, so they may not all be stable. Each charge's spin was chosen at a k-point that splits degenerate levels, and in PBEsol unless another came close there, so a higher one may be the true one. Only the nearest neighbours are listed, so longer bonds may be left out."], "on_the_method": {"known_error": "Twenty donors' levels were 0.15 eV from measured ones on average, but the seven deeper than 0.1 eV were 0.4 off and the worst 1.4; formation energies were 0.5 eV off for Schottky and Frenkel pairs, nearly all in halides, and a like calculation of neutral oxygen vacancies was 0.8 eV off."}}, "run_times": {"this_property": ["Our DFT code, r²SCAN single point, 2 runs (5 atoms): 4 s (54 k-points) and 6 s (256 k-points) on 4 vCPUs (AMD EPYC).", "Our DFT code, r²SCAN single point with band energies, 3 runs (5 atoms): from 4 s (54 k-points, bands at 9 k-points) to 6 s (128 k-points, bands at 4 k-points) on 4 vCPUs, summing to 16 s.", "Our DFT code, HSE06 single point (5 atoms, 54 k-points): 8 s on 16 vCPUs (Intel Xeon).", "Our DFT code, r²SCAN DFPT Γ-point phonons, permittivity and Born charges with their ground state (5 atoms, 5×5×5 k-mesh, 6×6×6 k-mesh for the field's response in a reduced basis, 10×10×10 k-mesh for the sum of the electric susceptibility): 2.3 min on 4 vCPUs (Intel Xeon).", "pydefect, finite-size charge corrections, 22 runs: 1 to 3 s each on 4 vCPUs (AMD EPYC), summing to 44 s.", "Its runs, timed or not, include those on the perfect crystal, and any on an element, but not those behind its hull of competing phases."]}}